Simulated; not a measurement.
{"formula": "CdSeO4·H2O", "space_group": "P2_1/c", "property": "elastic stiffness", "method": {"name": "r²SCAN, from the stresses under strains of about 1% with the atoms relaxed, at 0 K", "program": "dft", "known_error": "In our tests of r²SCAN on semiconductors and insulators without moments, the bulk modulus was typically 6% from the measured one (167 crystals), and the shear modulus 4%, mostly too high (57)."}, "notes": ["The constants are the independent ones, in Voigt's notation, with x along a and y in the plane of a and b.", "The first three moduli are a polycrystal's, as Hill's means of Reuss's and Voigt's bounds, and they give the sound speeds and the Debye temperature. The hydrostatic bulk modulus is a single crystal's, in the limit of zero pressure. The minimum conductivity is Cahill's estimate of what vibrations alone would carry in the same solid fully disordered, at high temperature, and isn't the crystal's.", "An elastically stable crystal can still have unstable vibrations.", "The remaining notes are on the crystal's structure and ground state.", "The gap in r²SCAN is typically 20 to 30% too narrow, by our tests."], "structure": {"cell": {"a": 7.69, "b": 7.693, "c": 8.229, "beta": 120.88}, "sites": [["Cd", "4e", 0.208, 0.237, 0.2586], ["H", "4e", 0.1998, -0.0119, 0.5156], ["H", "4e", 0.4159, 0.0703, 0.6157], ["Se", "4e", 0.2627, 0.6161, 0.5174], ["O", "4e", 0.1092, 0.7246, 1.0012], ["O", "4e", 0.1174, 0.0105, 0.8358], ["O", "4e", 0.2704, 0.101, 0.5406], ["O", "4e", 0.343, 0.5065, 0.7169], ["O", "4e", 0.4576, 0.6958, 0.5142]], "relaxed_in": "r²SCAN", "starting_structure": "a measured one from the Crystallography Open Database"}, "values": {"bulk_modulus_GPa": 36.1, "shear_modulus_GPa": 19.1, "young_modulus_GPa": 48.7, "poisson_ratio": 0.27, "elastically_stable": true, "elastic_constants_GPa": {"C11": 59.0, "C12": 20.5, "C13": 28.5, "C22": 73.6, "C23": 35.1, "C33": 62.5, "C44": 28.6, "C55": 27.8, "C66": 13.0, "C15": 22.1, "C25": 2.3, "C35": 11.8, "C46": -1.6}, "density_g_per_cm3": 4.35, "hydrostatic_bulk_modulus_GPa": 31.8, "bulk_modulus_bounds_GPa": [31.8, 40.4], "shear_modulus_bounds_GPa": [17.0, 21.3], "universal_anisotropy_index": 1.5, "bulk_over_shear_modulus": 1.89, "young_moduli_along_x_y_z_GPa": [34.1, 51.6, 38.7], "linear_compressibilities_along_x_y_z_per_TPa": [17.9, 5.17, 8.35], "longitudinal_sound_speed_km_per_s": 3.76, "transverse_sound_speed_km_per_s": 2.1, "mean_sound_speed_km_per_s": 2.34, "debye_temperature_K": 307, "minimum_lattice_thermal_conductivity_W_per_m_K": 0.86}, "ground_state": {"method": "r²SCAN", "program": "dft", "energy_above_hull_meV_per_atom": 0, "magnetic_order": "none"}, "run_times": {"this_property": ["r²SCAN relaxation in a fixed cell for the elastic constants, 9 runs (36 atoms, 48 k-points): from 19 s (4 steps) to 45 s (6 steps) on 16 vCPUs, summing to 4.6 min."]}}